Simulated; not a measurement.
{"material": "amorphous SiO₂/largely crystalline HfO₂ with an oxide layer of 75% Y and 25% W", "family": "dipole layers between amorphous silica and largely crystalline hafnia", "design": {"dopant": "Y", "codopant": "W", "share": 25}, "added_cations_1e14_per_cm2": {"W": 1.81, "Y": 5.44}, "method": "Learned potentials made this structure. NEP89 quenched the two films, and PET-MAD relaxed them, and then, with every mass set to 25 u, melted the middle of the stack at 5000 K, held it at 3200 K for 4.5 ps, cooled it to 1400 K in 9 ps and then to 100 K, and relaxed it. r²SCAN at 500 eV (PAW, Γ point, dipole correction) then relaxed it for up to 12 steps, towards 0.12 eV/Å. Atoms tagged 0 stayed where the potentials put them, and those tagged 2 moved as one body. The undoped stacks' and crystalline oxides' values were calculated beforehand in the DFT code, with the same PAW files. A threshold shift is the vacuum step of a blank, which is the same stack with a layer of HfO₂, less this stack's.", "check_against_measurements": "This method missed its check: for six elements, differences between mean shifts were 0.32 V off, where 0.25 was allowed and predicting no change gives 0.44. That supports a large change's direction, and not its size. The other quantities are unchecked. No measured shift was compared for W. Measured with Y alone, in other stacks: −0.14 V for 0.1 nm of its oxide, and −0.22 V for 0.7 nm (Zheng et al., IEEE Transactions on Electron Devices, 2022).", "limits": "There is no silicon channel, gate metal or fixed charge, and the layer was put at the interface by hand. The potentials have no explicit long-range electrostatics. PET-MAD's energies favour large dipoles more than r²SCAN's do, so it probably exaggerates differences between layers. The slab's free faces can set its gap. The melt's height is fixed by an assumed volume for each oxide, which the added thickness mostly repeats.", "note": "This is one small glass. Its step scatters from glass to glass by 0.6 to 1.2 V, depending on the layer, so only the mean of many is a prediction. A state's shares are as the DFT code divides it among the atoms, and another division would give other shares.", "zero_of_the_shifts": "The blank only adds HfO₂ to HfO₂, which should shift nothing, yet its vacuum step lies 0.26 ± 0.05 V from that of the stack with no layer, for an unknown cause. So the zero of these shifts is unsure by about that much, and those from the blank were mostly more negative than the measured ones.", "threshold_shift_of_all_cells_V": {"mean": -0.401, "standard_error": 0.072, "cells": 128, "mean_from_the_stack_with_no_layer": -0.137}, "r2SCAN": {"vacuum_step_hafnia_less_silica_eV": -1.683, "slab_gap_eV": 2.684, "highest_filled_state_shares": {"Si": 0.04, "O": 0.94, "Hf": 0.01, "Y": 0.01, "W": 0.0}, "lowest_empty_state_shares": {"Si": 0.0, "O": 0.37, "Hf": 0.05, "Y": 0.0, "W": 0.58}, "threshold_shift_V": -0.719, "largest_force_left_eV_per_angstrom": 0.052, "dopants": {"W": {"effective_coordination_number": 5.37, "oxygen_bond_angstrom": 1.9, "share_of_its_oxygens_on_Si": 0.0, "share_of_its_oxygens_on_Hf": 0.8}, "Y": {"effective_coordination_number": 5.41, "oxygen_bond_angstrom": 2.258, "share_of_its_oxygens_on_Si": 0.42, "share_of_its_oxygens_on_Hf": 0.58}}, "Si_O_Si_bridges": 44, "oxygens_on_one_Si": 8, "O_O_bonds": 0}, "structure_from_the_learned_potentials": {"cell_angstrom": [10.5, 10.5, 30.0], "elements": "Si O O O O O Si Si Si O O Si O O O O Si O Si O O Si Si O O O Si O O Si O O Si Si O Si O Si O O Si Si Si O O O O O Si O O O O O O O O O Si O O O Si O Si O Si O O O Si O Hf Hf Hf O O O O O O O O O O O O Hf Hf Hf O O Hf Hf Hf O Hf Hf O Hf Hf O O O O O Hf O O O Hf Hf O Hf O O O Hf O Hf O O O O O O O O Hf O O O O O O Hf Hf Hf O Hf O O O O O O O O O Y Y O Y O Y O O O O W W O O O O Y Y", "tags": "11100010111010010101100000010100011110001100100101010010101101101001010122221122211221111112112221212121112211112111221221111222221221212221112211111111111111111111111", "positions_angstrom": [[9.574, 4.723, 11.466], [9.033, 5.19, 10.006], [4.557, 0.679, 10.185], [1.648, 9.165, 5.787], [3.771, 7.743, 5.409], [7.476, 1.032, 6.05], [4.04, 3.016, 12.781], [8.667, 5.42, 8.463], [8.191, 6.95, 13.263], [9.308, 7.721, 14.183], [4.572, 3.799, 14.096], [5.131, 8.196, 6.196], [3.574, 7.317, 15.034], [7.151, 5.95, 8.343], [3.136, 3.356, 7.352], [7.08, 6.572, 14.373], [9.757, 3.975, 6.441], [9.39, 3.187, 11.774], [4.71, 3.02, 7.324], [5.101, 3.14, 11.522], [2.02, 4.21, 9.596], [0.182, 9.459, 6.403], [2.316, 7.725, 6.105], [6.136, 0.165, 8.072], [9.752, 8.157, 6.066], [8.655, 4.036, 7.629], [6.038, 0.501, 6.512], [3.474, 9.676, 14.247], [9.465, 2.635, 5.636], [2.074, 4.548, 11.181], [4.958, 1.707, 6.386], [1.26, 6.576, 5.686], [10.224, 6.617, 6.251], [4.653, 0.201, 13.803], [3.038, 4.884, 20.96], [5.353, 2.132, 10.31], [9.75, 9.685, 15.736], [5.891, 5.716, 7.354], [1.317, 1.88, 8.654], [0.708, 3.971, 7.158], [5.974, 0.021, 9.651], [3.58, 7.174, 11.509], [0.189, 0.71, 8.813], [9.818, 6.382, 7.822], [10.344, 10.017, 13.027], [0.458, 9.828, 7.979], [9.933, 0.17, 5.687], [6.836, 1.303, 10.369], [9.016, 1.282, 6.403], [2.563, 3.364, 12.181], [6.062, 6.858, 6.18], [10.321, 0.446, 10.317], [9.345, 1.273, 8.024], [4.539, 5.926, 8.246], [3.524, 7.783, 10.032], [2.402, 7.455, 7.715], [8.783, 5.683, 12.526], [9.585, 5.311, 5.512], [2.694, 8.269, 14.088], [3.282, 5.613, 11.426], [4.741, 8.423, 7.767], [5.695, 9.881, 12.856], [10.232, 9.1, 14.271], [5.104, 2.772, 8.869], [6.149, 8.643, 11.91], [5.697, 9.625, 5.69], [1.774, 3.389, 8.223], [0.656, 5.161, 11.606], [5.662, 4.224, 6.754], [5.082, 7.423, 12.101], [3.788, 7.325, 8.522], [6.277, 9.116, 10.357], [4.377, 4.424, 24.151], [7.877, 9.676, 24.169], [6.127, 1.759, 23.054], [7.877, 0.644, 22.777], [2.615, 7.293, 20.946], [2.139, 5.696, 17.475], [6.129, 8.382, 24.539], [4.378, 3.171, 22.566], [7.881, 8.425, 22.584], [6.128, 7.267, 20.929], [4.187, 6.786, 19.028], [6.125, 5.571, 24.584], [6.124, 0.325, 24.59], [2.932, 1.818, 20.743], [6.016, 2.037, 20.914], [6.044, 5.852, 18.293], [4.488, 8.423, 20.435], [8.468, 3.429, 17.386], [6.116, 9.792, 20.88], [4.377, 0.643, 22.769], [9.711, 6.268, 18.968], [9.456, 0.78, 19.234], [4.376, 9.678, 24.166], [0.877, 0.645, 22.77], [0.877, 4.425, 24.157], [7.703, 3.349, 20.517], [4.379, 8.423, 22.583], [2.692, 0.675, 18.911], [7.876, 4.423, 24.155], [10.415, 4.047, 16.947], [2.627, 0.328, 24.587], [4.538, 1.751, 18.505], [0.705, 10.229, 18.851], [2.749, 9.718, 20.356], [2.629, 7.014, 23.064], [9.624, 3.132, 24.53], [9.326, 2.004, 20.803], [4.917, 9.574, 18.712], [4.22, 3.27, 20.411], [0.913, 8.82, 20.542], [9.63, 8.384, 24.54], [7.807, 8.548, 20.466], [2.593, 3.216, 16.127], [6.986, 9.542, 16.266], [7.878, 5.899, 22.771], [9.626, 1.762, 23.058], [7.708, 5.285, 17.083], [9.628, 7.015, 23.065], [2.629, 5.572, 24.584], [9.583, 9.731, 20.684], [7.829, 10.081, 18.952], [9.612, 7.207, 20.79], [0.829, 5.023, 19.474], [2.628, 3.132, 24.522], [0.872, 3.172, 22.573], [9.628, 0.327, 24.591], [2.627, 1.761, 23.053], [7.876, 3.172, 22.569], [7.104, 2.475, 16.236], [9.627, 5.572, 24.585], [0.879, 5.896, 22.77], [1.155, 7.503, 19.028], [0.877, 8.422, 22.583], [6.118, 0.611, 19.386], [0.877, 9.678, 24.165], [6.128, 7.014, 23.063], [6.126, 3.13, 24.524], [8.057, 0.647, 15.771], [6.011, 4.426, 19.828], [1.221, 8.458, 14.765], [4.378, 5.897, 22.766], [2.627, 8.384, 24.537], [3.228, 4.127, 18.783], [2.538, 7.856, 12.54], [8.143, 0.925, 13.92], [7.563, 2.164, 18.88], [7.608, 8.086, 12.26], [4.844, 2.632, 16.284], [5.142, 5.807, 15.062], [1.462, 2.271, 18.414], [7.976, 7.568, 16.316], [8.797, 4.44, 19.269], [4.772, 9.162, 16.518], [3.967, 1.429, 13.067], [5.163, 4.658, 16.903], [9.362, 1.474, 17.248], [9.898, 7.228, 17.238], [2.493, 5.871, 19.534], [1.665, 3.868, 17.469], [2.794, 10.021, 17.208], [5.764, 7.215, 16.76], [5.204, 0.655, 15.25], [7.736, 7.199, 18.862], [0.949, 8.781, 17.09], [9.131, 1.082, 11.957]]}, "structure_after_r2SCAN": {"cell_angstrom": [10.5, 10.5, 30.0], "elements": "Si O O O O O Si Si Si O O Si O O O O Si O Si O O Si Si O O O Si O O Si O O Si Si O Si O Si O O Si Si Si O O O O O Si O O O O O O O O O Si O O O Si O Si O Si O O O Si O Hf Hf Hf O O O O O O O O O O O O Hf Hf Hf O O Hf Hf Hf O Hf Hf O Hf Hf O O O O O Hf O O O Hf Hf O Hf O O O Hf O Hf O O O O O O O O Hf O O O O O O Hf Hf Hf O Hf O O O O O O O O O Y Y O Y O Y O O O O W W O O O O Y Y", "tags": "11100010111010010101100000010100011110001100100101010010101101101001010122221122211221111112112221212121112211112111221221111222221221212221112211111111111111111111111", "positions_angstrom": [[9.479, 4.63, 11.461], [9.018, 5.17, 10.004], [4.508, 0.668, 10.146], [1.648, 9.165, 5.787], [3.771, 7.743, 5.409], [7.476, 1.032, 6.05], [3.982, 2.957, 12.734], [8.667, 5.42, 8.463], [8.035, 6.818, 13.24], [9.144, 7.58, 14.171], [4.463, 3.726, 14.07], [5.131, 8.196, 6.196], [3.484, 7.336, 14.988], [7.151, 5.95, 8.343], [3.136, 3.356, 7.352], [6.908, 6.441, 14.334], [9.757, 3.975, 6.441], [9.247, 3.093, 11.726], [4.71, 3.02, 7.324], [5.064, 3.118, 11.501], [1.958, 4.223, 9.591], [0.182, 9.459, 6.403], [2.316, 7.725, 6.105], [6.136, 0.165, 8.072], [9.752, 8.157, 6.066], [8.655, 4.036, 7.629], [6.038, 0.501, 6.512], [3.223, 9.683, 14.117], [9.465, 2.635, 5.636], [1.986, 4.482, 11.184], [4.958, 1.707, 6.386], [1.26, 6.576, 5.686], [10.224, 6.617, 6.251], [4.502, 0.11, 13.758], [2.884, 4.641, 20.871], [5.331, 2.104, 10.297], [9.612, 9.554, 15.68], [5.891, 5.716, 7.354], [1.317, 1.88, 8.654], [0.708, 3.971, 7.158], [5.918, -0.017, 9.64], [3.483, 7.11, 11.492], [0.189, 0.71, 8.813], [9.818, 6.382, 7.822], [10.18, 9.845, 12.957], [0.458, 9.828, 7.979], [9.933, 0.17, 5.687], [6.791, 1.243, 10.389], [9.016, 1.282, 6.403], [2.503, 3.272, 12.13], [6.062, 6.858, 6.18], [10.314, 0.439, 10.314], [9.345, 1.273, 8.024], [4.539, 5.926, 8.246], [3.48, 7.751, 10.03], [2.402, 7.455, 7.715], [8.648, 5.552, 12.522], [9.585, 5.311, 5.512], [2.545, 8.229, 14.029], [3.182, 5.553, 11.444], [4.741, 8.423, 7.767], [5.565, 9.754, 12.868], [10.076, 8.952, 14.219], [5.104, 2.772, 8.869], [6.041, 8.554, 11.89], [5.697, 9.625, 5.69], [1.774, 3.389, 8.223], [0.562, 5.033, 11.663], [5.662, 4.224, 6.754], [4.98, 7.333, 12.09], [3.788, 7.325, 8.522], [6.179, 9.067, 10.349], [4.206, 4.172, 24.08], [7.706, 9.424, 24.098], [5.955, 1.507, 22.983], [7.706, 0.392, 22.706], [2.426, 7.04, 20.874], [1.993, 5.482, 17.392], [5.957, 8.13, 24.467], [4.207, 2.919, 22.495], [7.709, 8.174, 22.513], [5.96, 7.025, 20.837], [4.017, 6.579, 18.965], [5.953, 5.319, 24.513], [5.952, 0.073, 24.519], [2.784, 1.581, 20.658], [5.856, 1.803, 20.852], [5.9, 5.683, 18.278], [4.31, 8.196, 20.371], [8.32, 3.245, 17.344], [5.949, 9.557, 20.814], [4.206, 0.391, 22.698], [9.549, 6.054, 18.874], [9.292, 0.562, 19.174], [4.205, 9.426, 24.095], [0.705, 0.393, 22.699], [0.705, 4.173, 24.086], [7.534, 3.126, 20.456], [4.208, 8.171, 22.512], [2.547, 0.439, 18.856], [7.704, 4.171, 24.084], [10.263, 3.86, 16.883], [2.456, 0.076, 24.516], [4.399, 1.541, 18.434], [0.555, 10.026, 18.805], [2.578, 9.477, 20.304], [2.457, 6.762, 22.992], [9.452, 2.88, 24.459], [9.158, 1.772, 20.74], [4.717, 9.383, 18.668], [4.062, 3.044, 20.33], [0.74, 8.582, 20.478], [9.459, 8.132, 24.469], [7.651, 8.334, 20.408], [2.434, 3.036, 15.997], [6.837, 9.397, 16.2], [7.706, 5.647, 22.7], [9.455, 1.51, 22.987], [7.586, 5.115, 17.068], [9.457, 6.763, 22.994], [2.457, 5.32, 24.513], [9.417, 9.507, 20.623], [7.667, 9.864, 18.893], [9.456, 6.974, 20.71], [0.671, 4.809, 19.417], [2.457, 2.88, 24.451], [0.701, 2.92, 22.501], [9.457, 0.075, 24.52], [2.456, 1.509, 22.982], [7.705, 2.92, 22.498], [6.963, 2.308, 16.187], [9.455, 5.32, 24.513], [0.707, 5.644, 22.699], [0.996, 7.286, 18.943], [0.706, 8.17, 22.512], [5.963, 0.391, 19.327], [0.706, 9.427, 24.094], [5.956, 6.762, 22.992], [5.954, 2.878, 24.452], [7.927, 0.49, 15.71], [5.844, 4.197, 19.758], [1.064, 8.307, 14.704], [4.207, 5.645, 22.695], [2.456, 8.132, 24.466], [3.095, 3.907, 18.674], [2.416, 7.787, 12.489], [8.01, 0.804, 13.868], [7.403, 1.953, 18.822], [7.49, 7.968, 12.23], [4.715, 2.499, 16.251], [4.967, 5.706, 15.044], [1.357, 2.059, 18.304], [7.807, 7.409, 16.28], [8.636, 4.237, 19.241], [4.617, 9.008, 16.465], [3.942, 1.37, 12.985], [5.044, 4.518, 16.856], [9.219, 1.299, 17.213], [9.737, 7.051, 17.166], [2.327, 5.633, 19.446], [1.525, 3.647, 17.364], [2.629, 9.803, 17.139], [5.62, 7.062, 16.75], [5.027, 0.508, 15.228], [7.594, 7.014, 18.798], [0.793, 8.589, 17.025], [9.035, 0.981, 11.912]]}, "run_times": ["melt and quench of 2 cells with the learned potential PET-MAD, 64 runs (167 atoms): 2,083 to 6,681 s each on 4 vCPUs (AMD EPYC, Intel Xeon).", "r²SCAN relaxation, 128 runs (167 atoms): 107 to 625 s each on 16 vCPUs (AMD EPYC, Intel Xeon).", "HSE06 single point, 4 runs (167 atoms): 434 to 575 s each on 16 vCPUs (AMD EPYC)."]}